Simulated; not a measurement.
{"formula": "Zr3RuGa3Ge2", "space_group": "P-62m", "property": "orbital make-up of the electronic states", "method": {"name": "r²SCAN, with Löwdin's projections of the states", "program": "our DFT code", "known_error": "In our tests on 61 crystals, our DFT code and VASP agreed within 0.05 eV on a centre and 1 point on a share nine times in ten, but another choice of orbitals often changes a share by 10 to 60% of itself, and typically moves a centre by 0.1 eV, or by 0.3 for an early metal's d and 0.7 for a metal's p."}, "notes": ["Our DFT code projects the states on free atoms' orbitals, made orthogonal by Löwdin's method, and our own script averages over energy, so counts and shares are approximate.", "A shell's centre is the mean energy of the middle 80% of its filled states, over all its element's atoms, and its marks are the means around their 10% and 90% points. Its count includes its share of the bonds, so a formally empty shell has one too.", "Energies are from the Fermi level, and states are counted down to −12 eV, or −17 for Zr 4d, Ga 4s, Ga 4p, Ge 4s and Ge 4p. A shell may have gaps between its marks, so its centre is a mean and needn't be a level. Weight in a distant band can pull a mark far out, and the centre too.", "Densities of states are of both spins, and are converged to about 5%, except beside narrow peaks and in dips. Those at the Fermi level are averaged over about 0.1 eV, so beside a steep edge they take in its tail.", "The rest of the states lies in shells that aren't named, such as most elements' outer s, or in no orbital, as between the atoms. Most metals' empty p shells aren't projected on, so their neighbours' counts and shares take in part of that weight."], "structure": {"cell": {"a": 6.683, "c": 4.029}, "sites": [["Zr", "3f", 0.4122, 0, 0], ["Ru", "1a", 0, 0, 0], ["Ga", "3g", 0.762, 0, 0.5], ["Ge", "2d", "1/3", "2/3", 0.5]], "relaxed_in": "r²SCAN", "starting_structure": "a calculated one from the Alexandria database"}, "values": {"filled_shells": {"Zr 4d": {"electrons_per_atom": 3.1, "centre_eV": -2.68, "lower_mark_eV": -6.9, "upper_mark_eV": -0.4}, "Ru 4d": {"electrons_per_atom": 7.4, "centre_eV": -2.75, "lower_mark_eV": -4.8, "upper_mark_eV": -1.3}, "Ga 4s": {"electrons_per_atom": 1.0, "centre_eV": -7.67, "lower_mark_eV": -11.0, "upper_mark_eV": -3.2}, "Ga 4p": {"electrons_per_atom": 2.2, "centre_eV": -4.23, "lower_mark_eV": -9.4, "upper_mark_eV": -1.2}, "Ge 4s": {"electrons_per_atom": 1.2, "centre_eV": -9.86, "lower_mark_eV": -11.5, "upper_mark_eV": -5.4}, "Ge 4p": {"electrons_per_atom": 2.9, "centre_eV": -3.98, "lower_mark_eV": -7.5, "upper_mark_eV": -2.0}}, "states_at_the_fermi_level_per_eV_per_atom": 0.59, "mean_states_per_eV_per_atom_in_ranges_from_the_fermi_level": {"−1.5 to 0 eV": 0.38, "−0.3 to 0 eV": 0.4, "0 to 0.3 eV": 0.62, "0 to 1.5 eV": 0.61}, "shares_at_the_fermi_level_percent": {"Zr 4d": 70, "Ga 4p": 11, "Ru 4d": 7, "Ge 4p": 5, "Ga 4s": 2, "Ge 4s": 1, "the rest": 4}, "states_at_the_fermi_level_per_eV_per_atom_of_its_element": {"Zr 4d": 1.24, "Ru 4d": 0.38, "Ga 4s": 0.038, "Ga 4p": 0.19, "Ge 4s": 0.025, "Ge 4p": 0.13}}, "ground_state": {"method": "r²SCAN", "program": "our DFT code", "energy_above_hull_meV_per_atom": 86, "magnetic_order": "none"}, "notes_on_the_results": {"notes": ["Within 1.5 eV of the Fermi level the density of states, per eV and atom and averaged over about 0.1 eV, is highest (0.77) at +0.40 eV. Within 1.5 eV of the Fermi level it is lowest (0.23) at −0.75 eV."]}, "run_times": {"this_property": ["Our DFT code, r²SCAN single point with density of states, 2 runs (9 atoms, 2,304-point k-mesh for the density of states, spin-polarised): 29 s (324 k-points) and 58 s (1,053 k-points) on 16 vCPUs (AMD EPYC)."]}}